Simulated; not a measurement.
{"formula": "Y3MgAu2", "space_group": "P4/mmm", "property": "optical response and colour of a metal", "method": {"name": "r²SCAN", "program": "dft", "known_error": "In our tests on 21 metals, its reflectance near 633 nm missed the measured one by 4 percentage points in the median, but by 19 to 28 in copper, TiN and AuAl₂, and in an earlier test by 38 in VN."}, "notes": ["The spectrum is that of independent particles, without local fields or spin–orbit coupling. The free electrons' damping isn't calculated, but taken as 0.1 eV. The transitions between bands are smeared by 0.1 eV, and their lifetimes, which would smooth peaks and dips, are left out.", "A reflectance is a flat surface's at normal incidence, and the colour is that of its mirror reflection in daylight. They and ε are means over polarisations. The film is free-standing and has that mean ε, and the sunlight is AM1.5G. The sphere is far smaller than the wavelength, and a value for a range is a mean over photon energy.", "r²SCAN puts the filled d bands of Au too high, so any transitions from them begin too low, in a true metal by some tenths of an eV.", "The lowest plasmon is taken as the first energy at which ε₁ rises through zero with an ε₂ under 2, or under 5 if that zero is sharp. The strongest peak of energy loss can lie far higher. Over 8 eV ε₁ often grazes zero, so the plasmon can be many eV wide, and another zero could have counted. Its energy hasn't been tested against measurement."], "structure": {"cell": {"a": 3.624, "c": 11.254}, "sites": [["Y", "1a", 0, 0, 0], ["Y", "2g", 0, 0, 0.3116], ["Mg", "1d", 0.5, 0.5, 0.5], ["Au", "2h", 0.5, 0.5, 0.1663]], "relaxed_in": "r²SCAN", "starting_structure": "a calculated one from the Alexandria database"}, "values": {"unscreened_plasma_energy_of_free_electrons_eV": 4.15, "least_unscreened_plasma_energy_over_polarisations_eV": 3.93, "polarisation_of_plasmon_and_onset": "none, as they are those of the mean ε", "lowest_plasmon_eV": 11.68, "interband_onset_eV": null, "reflectance_percent": {"450 nm": 42, "550 nm": 50, "633 nm": 54, "650 nm": 56}, "permittivity_at_633_nm": {"ε1": -4.8, "ε2": 11}, "interband_ε2": {"0.5 eV": 62, "0.75 eV": 43, "1 eV": 25, "1.25 eV": 18, "1.5 eV": 17, "2 eV": 10, "3 eV": 6.6, "5 eV": 6.1}, "plasmonic_quality_−ε1/ε2_at_633_nm": 0.44, "colour_CIELAB": {"L*": 76, "a*": 0, "b*": 8, "C*": 8}, "sunlight_absorbed_by_an_opaque_piece_percent": 41, "daylight_through_a_10_nm_film_percent": 40, "width_of_hyperbolic_range_eV": 0.0, "absorption_of_a_small_sphere_in_water_um2_per_um3": {"400 to 700 nm": 28, "700 to 1350 nm": 7.1}, "mean_interband_ε2_from_800_to_2500_nm": 30}, "ground_state": {"method": "r²SCAN", "program": "dft", "energy_above_hull_meV_per_atom": 74, "magnetic_order": "none"}, "notes_on_the_results": {"notes": ["The free electrons' plasma energy is 4.15 eV (4.3 across c and 3.9 along c). The mean ε₁ first rises through zero at 3.02 eV, but with an ε₂ of 6.7 that is too damped to count as a plasmon. The lowest zero that is sharp, or has little loss, is the plasmon at 11.68 eV.", "The mean ε₂ of the transitions between bands is already over 1 at 0.3 eV, the lowest energy that is looked at, so no onset is given. A clear window, in which it stays under 1 just above the plasmon, is looked for only where the plasmon lies under 5 eV.", "At 633 nm, depending on the polarisation, it reflects 52% across c and 59% along c, a contrast of 7 points.", "The absorption of a small sphere of it in water has no strong, clear peak between 0.5 and 5 eV, but rises to 65 μm² per μm³ by 5 eV. The sphere's plasmon needs ε₁ near −3.5 and a small ε₂.", "From 4.23 eV to 4.92 eV, ε₁ is negative for one polarisation and positive for another, and that is the widest of several such stretches. But to count as hyperbolic it has to be larger in size than ε₂ in both, and no such range is 0.05 eV wide. Within that stretch it comes nearest at 4.44 eV, where ε is −0.34 + 6.8i across c and 1.0 + 6.1i along c."]}, "run_times": {"this_property": ["r²SCAN single point with independent-particle optics (6 atoms, 392 k-points, 100 bands, k·p interpolation between the k-points): 66 s on 4 vCPUs (AMD EPYC)."]}}